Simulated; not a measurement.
{"formula": "SrLaCrO4", "space_group": "I4mm", "property": "magnetic ground state among collinear orders", "method": {"name": "r²SCAN+U (U = 1 eV on Cr)", "program": "dft", "known_error": "On oxides and halides with a U in our tests, it told rightly whether a magnet has a net moment or is an antiferromagnet in 158 of 184, missed measured ordered moments by 0.3 μB on average, and gave an order to 10 of 11 that really have none. Its competing phases and elements may have used one too. Put on one zero, their energies agreed within 0.13 meV per atom in nine of ten, but about one magnetic run in fifty ended in another state."}, "notes": ["The moments are spins alone, and a site's is that within a sphere whose radius is about 0.4 of its atom's shortest bond.", "In our tests on oxides, the gap in r²SCAN with a U missed measured ones by 0.5 eV on average, and was about as often too wide as too narrow."], "caution": "Some of these results are doubtful; see the notes after them.", "structure": {"cell": {"a": 3.871, "c": 12.416}, "sites": [["Sr", "2a", 0, 0, 0], ["La", "2a", 0, 0, 0.2824], ["Cr", "2a", 0, 0, 0.6387], ["O", "2a", 0, 0, 0.4724], ["O", "2a", 0, 0, 0.804], ["O", "4b", 0, 0.5, 0.1458]], "relaxed_in": "r²SCAN+U (U = 1 eV on Cr)", "starting_structure": "a calculated one, made by putting other elements into a structure from the Materials Project or the Crystallography Open Database and relaxing it with the learned potential PET-OMat"}, "values": {"magnetic_order": "antiferromagnetic", "kind_of_order_is_decided_in_this_method": true, "net_moment_μB_per_formula_unit": 0.0, "site_moments_μB": {"Cr": [2.32, -2.32]}, "list_of_orders": [{"order": "the ground state's order (spins opposed in all of the Cr–Cr pairs at 3.88 Å and half at 6.78 Å)", "energy_meV_per_magnetic_atom": -82}, {"order": "spins opposed in half of the Cr–Cr pairs at 3.88 Å and half at 6.78 Å", "energy_meV_per_magnetic_atom": -43}, {"order": "parallel spins", "energy_meV_per_magnetic_atom": 0}, {"order": "spins opposed in none of the Cr–Cr pairs at 3.88 Å and all at 6.78 Å", "energy_meV_per_magnetic_atom": 0.1}]}, "ground_state": {"method": "r²SCAN+U", "program": "dft", "energy_above_hull_meV_per_atom": 0}, "notes_on_the_results": {"notes": ["By their coarse meshes of k-points, the list's energies can be several meV off.", "Spins are opposed in all of the Cr–Cr pairs at 3.87 Å and in none at 5.47 Å. The spins form alternating (110) layers, 2.7 Å apart. The pairs that O bridges at over 140° are Cr–O–Cr at 3.87 Å (175°), all opposed.", "This is the lowest state found from five collinear starts. The list's distances and energies, per Cr, are from rougher runs with fewer k-points, on the structure relaxed from parallel spins. With the two compared states relaxed and with the full k-points, this state lies 86 meV per Cr below parallel spins. The list leaves out the state without moments, which lies at +2540."]}}